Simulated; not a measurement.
{"material": "RhSi on F-terminated diamond(111)", "family": "contacts to diamond", "design": {"semiconductor": "diamond", "face": "(111)", "contact": "RhSi", "termination": "F"}, "name": "RhSi on F-terminated diamond(111)", "semiconductor": "diamond", "semiconductor_face": "(111)", "contact": "RhSi", "contact_structure": "FeSi type", "contact_space_group": "P2_13", "spin": "none, so any magnetic order is left out", "terminating_element": "F", "segregated_element": null, "method": "Periodic cells of alternating semiconductor and contact, each with two interfaces and its own orientation of the contact, which takes the strain. The learned potential PET-MAD chose each cell's endings and arrangement. Our DFT code then relaxed all but the semiconductor's middle in r²SCAN (PAW, 480 eV). A barrier joins r²SCAN's Fermi level to the bulk's HSE06 band edges through the electrostatic potential in that middle, with spin–orbit coupling in the valence edge. It and the interface energy are means of the cell's two interfaces. The interface energy is against the bulk semiconductor and the strained contact, whose strain energy is the learned potential's, at the chemical potentials given, which are in the middle of any range that is left free, and against the pure element for any added atoms. That with no reservoir has each cell at the potentials that favour it least, of those that the two crystals allow. A relaxation has settled once its forces are under 0.12 eV/Å and the next step promises under 0.03 eV, or once they are under 0.35 eV/Å and two steps have gained under 0.03 eV.", "check_against_measurements": {"summary": "This method failed its comparison with measurements on such contacts. Against published hole barriers of 38 contacts on bare or terminated diamond, it was 0.62 eV off (root mean square), and 0.31 eV too high on average. The difference between two contacts or terminations was 0.66 eV off, which ties with the 0.67 eV of predicting none. Compounds and interface energies are unchecked. That comparison came before terminated faces were made to keep their order, and a rerun of most of those cases was no better. The calculated gap is 5.30 eV, against a measured 5.47 (as quoted by Baumann and Nemanich, Journal of Applied Physics 83, 2072, 1998). So these values are this method's, and aren't known to be a real contact's.", "properties": {}}, "notes": ["the interface energy includes the added atoms' binding, against their own gas or crystal, so it can be negative", "every interface is clean and at 0 K; the search lets the outer 3 to 4 Å of each crystal mix, which for a reactive metal can take up most or all of the contact, as that may be only 11 Å thick", "the search is short and can miss the lowest arrangement, and the barriers have no image lowering or band bending", "the k-mesh is shifted to leave out the zone's centre, so states at a band's very edge aren't sampled; a negative barrier means that the Fermi level lies in the band, and its size is rough", "VASP supplied the band edges' small steps from the k-mesh to the true extrema, and the spin–orbit shift", "each face has one terminating atom for each of its outer atoms, and the search favoured arrangements that keep that layer on it under the contact"], "electron_barrier_eV": 1.23, "hole_barrier_eV": 4.07, "hse06_band_gap_eV": 5.3, "interface_energy_J_per_m2": -3.97, "interface_energy_with_no_reservoir_J_per_m2": -3.8, "values_are": "means over the cells", "cells_without_a_result": 0, "barrier_standard_error_eV": 0.13, "barrier_standard_error_is": "from the 0.23 eV by which such a contact's cells usually scatter", "chemical_potentials_against_the_elements_eV": {"C": 0.0, "Rh": -0.81, "Si": -0.81}, "cells": [{"contact_face": "(111)", "contact_strains_percent": [0.6, 0.6], "area_angstrom2": 38.4, "formula": "C154F14Rh20Si19", "electron_barrier_eV": 1.26, "hole_barrier_eV": 4.04, "interface_energy_J_per_m2": -3.96, "k_mesh": [6, 6, 1], "largest_force_eV_per_angstrom": 0.131, "relaxation_settled": true, "thickest_mixed_layer_angstrom": 0.0, "contact_atoms": 39, "contact_atoms_over_3.6_angstrom_from_the_semiconductors": 39, "structure_from_the_learned_potential": {"lattice_angstrom": [[-1.259, 6.541, 0.0], [-5.035, -4.361, 0.0], [-0.429, -3.328, 40.855]], "species": ["Rh", "Rh", "Rh", "Si", "Rh", "Si", "Si", "Si", "Rh", "Rh", "Rh", "F", "F", "F", "F", "F", "F", "F", "C", "C", "C", "C", "C", "C", "C", "C", "C", "C", "C", "C", "C", "C", "C", "C", "C", "C", "C", "C", "C", "C", "C", "C", "C", "C", "C", "C", "C", "C", "C", "C", "C", "C", "C", "C", "C", "C", "C", "C", "C", "C", "C", "C", "C", "C", "C", "C", "C", "C", "C", "C", "C", "C", "C", "C", "C", "C", "C", "C", "C", "C", "C", "C", "C", "C", "C", "C", "C", "C", "C", "C", "C", "C", "C", "C", "C", "C", "C", "C", "C", "C", "C", "C", "C", "C", "C", "C", "C", "C", "C", "C", "C", "C", "C", "C", "C", "C", "C", "C", "C", "C", "C", "C", "C", "C", "C", "C", "C", "C", "C", "C", "C", "C", "C", "C", "C", "C", "C", "C", "C", "C", "C", "C", "C", "C", "C", "C", "C", "C", "C", "C", "C", "C", "C", "C", "C", "C", "C", "C", "C", "C", "C", "C", "C", "C", "C", "C", "C", "C", "C", "C", "C", "C", "F", "F", "F", "F", "F", "F", "F", "Rh", "Si", "Si", "Si", "Rh", "Rh", "Rh", "Si", "Rh", "Si", "Si", "Si", "Rh", "Rh", "Rh", "Si", "Rh", "Si", "Si", "Si", "Rh", "Rh", "Rh", "Si", "Rh", "Si", "Si", "Si"], "cartesian_positions_angstrom": [[-3.629, 3.911, -17.052], [-5.229, -3.052, -17.055], [-4.693, 1.228, -17.052], [-1.156, 3.601, -16.111], [-2.417, -0.035, -15.824], [-3.668, -1.92, -15.038], [-0.154, -0.18, -15.05], [-3.427, 1.99, -15.044], [-0.835, 1.986, -14.446], [-2.712, 4.12, -14.442], [-4.963, 0.319, -14.441], [-5.026, 0.001, -11.895], [-1.266, 2.196, -11.894], [-2.528, -0.003, -11.893], [-2.51, 4.37, -11.896], [-3.778, 2.179, -11.885], [-3.771, -2.167, -11.886], [0.006, -0.008, -11.878], [-2.516, 0.001, -10.516], [-3.775, -2.176, -10.509], [-3.779, 2.182, -10.507], [0.002, 0.001, -10.503], [-5.03, 0.002, -10.502], [-1.258, 2.179, -10.501], [-2.52, 4.361, -10.507], [-2.518, -1.451, -10.015], [-3.772, 0.729, -10.011], [-5.035, -1.453, -10.015], [-5.036, 2.911, -10.009], [-1.258, 5.085, -10.016], [-2.518, 2.909, -10.016], [-1.259, 0.724, -10.009], [-5.034, 2.905, -8.466], [-2.517, 2.909, -8.465], [-2.516, -1.454, -8.468], [-5.032, -1.453, -8.467], [-3.776, 0.73, -8.464], [-1.26, 5.087, -8.466], [-1.256, 0.729, -8.463], [-2.515, 1.455, -7.954], [-3.777, 3.634, -7.954], [-5.031, -2.906, -7.95], [-5.037, 1.454, -7.953], [-1.256, 3.633, -7.953], [-3.773, -0.724, -7.957], [-1.258, -0.726, -7.953], [-5.037, -2.906, -6.412], [-3.774, 3.635, -6.415], [-2.517, 1.454, -6.415], [-3.777, -0.725, -6.418], [-1.258, 3.632, -6.416], [-5.036, 1.454, -6.415], [-1.259, -0.725, -6.414], [-1.26, 2.181, -5.9], [-3.775, -2.179, -5.904], [0.001, 0.001, -5.9], [-3.777, 2.181, -5.904], [-2.514, 4.361, -5.904], [-5.035, -0.001, -5.902], [-2.518, 0.0, -5.902], [-1.258, 2.182, -4.361], [-3.776, 2.18, -4.362], [-3.779, -2.182, -4.365], [-6.292, 2.181, -4.363], [-5.035, 0.003, -4.36], [-2.517, -0.001, -4.36], [-2.519, 4.362, -4.364], [-5.035, -1.454, -3.849], [-1.261, 5.089, -3.849], [-3.774, 0.728, -3.845], [-5.034, 2.907, -3.849], [-1.257, 0.728, -3.85], [-2.516, 2.91, -3.851], [-2.521, -1.456, -3.85], [-5.036, -1.454, -2.313], [-1.259, 5.088, -2.313], [-3.777, 0.727, -2.313], [-5.036, 2.907, -2.313], [-1.259, 0.727, -2.313], [-2.518, 2.907, -2.313], [-2.518, -1.454, -2.313], [-3.777, -0.727, -1.799], [-5.036, 1.454, -1.799], [-2.518, 1.454, -1.799], [-3.777, 3.634, -1.799], [-5.036, -2.907, -1.799], [-1.259, 3.634, -1.799], [-1.259, -0.727, -1.799], [-3.777, -0.727, -0.257], [-5.036, 1.454, -0.257], [-2.518, 1.454, -0.257], [-3.777, 3.634, -0.257], [-5.036, -2.907, -0.257], [-1.259, 3.634, -0.257], [-1.259, -0.727, -0.257], [-2.518, 0.0, 0.257], [-3.777, 2.18, 0.257], [-1.259, 2.18, 0.257], [-2.518, 4.361, 0.257], [-3.777, -2.18, 0.257], [-5.036, 0.0, 0.257], [-1.259, 6.541, 0.257], [-2.518, 0.0, 1.799], [-3.777, 2.18, 1.799], [-1.259, 2.18, 1.799], [-2.518, 4.361, 1.799], [-3.777, -2.18, 1.799], [-5.036, 0.0, 1.799], [-1.259, 6.541, 1.799], [-1.259, 0.727, 2.313], [-2.518, 2.907, 2.313], [-5.036, -1.454, 2.313], [-1.259, 5.088, 2.313], [-2.518, -1.454, 2.313], [-3.777, 0.727, 2.313], [-5.036, 2.907, 2.313], [-1.261, 0.726, 3.848], [-2.519, 2.906, 3.848], [-5.036, -1.453, 3.848], [-1.259, 5.089, 3.849], [-2.519, -1.454, 3.85], [-3.779, 0.726, 3.849], [-5.037, 2.907, 3.849], [-5.038, -2.908, 4.36], [-1.261, -0.727, 4.364], [-3.777, 3.632, 4.359], [-1.26, 3.634, 4.36], [-2.52, 1.454, 4.363], [-5.038, 1.454, 4.364], [-3.777, -0.728, 4.363], [-5.037, -2.908, 5.901], [-2.52, 1.454, 5.904], [-1.261, 3.633, 5.9], [-1.261, -0.727, 5.903], [-3.778, 3.636, 5.9], [-5.036, 1.452, 5.903], [-3.777, -0.727, 5.902], [-1.26, 6.54, 6.413], [-1.26, 2.18, 6.418], [-5.037, -0.002, 6.416], [-3.779, 2.181, 6.413], [-3.779, -2.18, 6.417], [-2.519, 4.36, 6.416], [-2.519, 0.0, 6.418], [-5.04, 0.001, 7.955], [-3.775, -2.181, 7.955], [-0.002, -0.002, 7.951], [-3.777, 2.179, 7.952], [-1.258, 2.179, 7.956], [-2.522, 4.36, 7.956], [-2.519, 0.001, 7.955], [-5.037, 2.905, 8.461], [-1.26, 0.725, 8.466], [-3.778, 0.726, 8.465], [-2.518, 2.904, 8.463], [-5.033, -1.454, 8.464], [-1.264, 5.088, 8.467], [-2.52, -1.452, 8.472], [-3.78, 0.728, 10.012], [-5.036, 2.907, 10.008], [-5.037, -1.453, 10.007], [-1.261, 0.728, 10.014], [-2.516, 2.908, 10.009], [-1.26, 5.086, 10.012], [-2.522, -1.457, 10.021], [-1.262, -0.727, 10.502], [-2.52, 1.454, 10.505], [-5.039, 1.456, 10.512], [-5.035, -2.906, 10.506], [-3.78, -0.727, 10.51], [-1.258, 3.633, 10.51], [-3.776, 3.628, 10.514], [-5.034, 1.447, 11.887], [-3.766, -0.729, 11.884], [-1.255, 3.636, 11.879], [-2.511, 1.441, 11.888], [-5.043, -2.905, 11.883], [-1.274, -0.726, 11.892], [-3.768, 3.642, 11.89], [-1.576, 0.28, 14.253], [-5.668, 2.168, 14.972], [-2.936, -1.478, 14.978], [-2.424, 2.339, 14.99], [-4.015, 0.658, 15.719], [-1.936, 4.532, 15.724], [-5.071, -2.15, 15.724], [-1.576, 0.286, 16.604], [-4.096, 3.189, 16.996], [-1.751, 3.039, 17.595], [-3.878, -1.245, 17.596], [-5.402, 1.233, 17.593], [-2.607, 5.19, 18.425], [-3.115, 0.898, 18.423], [-5.316, -3.058, 18.425], [-4.1, 3.187, 19.356], [-5.357, -0.447, 19.625], [-3.016, -0.614, 20.327], [-1.349, 6.022, 20.331], [-1.638, 1.969, 20.331], [-3.886, 1.534, 21.121], [-4.383, -2.715, 21.122], [-2.777, 4.2, 21.121], [-5.362, -0.451, 22.054], [-1.584, 0.276, 22.31], [-5.537, 2.301, 23.056], [-2.622, 2.377, 23.058], [-2.89, -1.673, 23.057]]}, "structure_relaxed_in_r2scan": {"lattice_angstrom": [[-1.259, 6.541, 0.0], [-5.035, -4.361, 0.0], [-0.428, -3.326, 41.909]], "species": ["Rh", "Rh", "Rh", "Si", "Rh", "Si", "Si", "Si", "Rh", "Rh", "Rh", "F", "F", "F", "F", "F", "F", "F", "C", "C", "C", "C", "C", "C", "C", "C", "C", "C", "C", "C", "C", "C", "C", "C", "C", "C", "C", "C", "C", "C", "C", "C", "C", "C", "C", "C", "C", "C", "C", "C", "C", "C", "C", "C", "C", "C", "C", "C", "C", "C", "C", "C", "C", "C", "C", "C", "C", "C", "C", "C", "C", "C", "C", "C", "C", "C", "C", "C", "C", "C", "C", "C", "C", "C", "C", "C", "C", "C", "C", "C", "C", "C", "C", "C", "C", "C", "C", "C", "C", "C", "C", "C", "C", "C", "C", "C", "C", "C", "C", "C", "C", "C", "C", "C", "C", "C", "C", "C", "C", "C", "C", "C", "C", "C", "C", "C", "C", "C", "C", "C", "C", "C", "C", "C", "C", "C", "C", "C", "C", "C", "C", "C", "C", "C", "C", "C", "C", "C", "C", "C", "C", "C", "C", "C", "C", "C", "C", "C", "C", "C", "C", "C", "C", "C", "C", "C", "C", "C", "C", "C", "C", "C", "F", "F", "F", "F", "F", "F", "F", "Rh", "Si", "Si", "Si", "Rh", "Rh", "Rh", "Si", "Rh", "Si", "Si", "Si", "Rh", "Rh", "Rh", "Si", "Rh", "Si", "Si", "Si", "Rh", "Rh", "Rh", "Si", "Rh", "Si", "Si", "Si"], "cartesian_positions_angstrom": [[-3.61, 3.881, -17.662], [-5.204, -3.021, -17.657], [-4.713, 1.239, -17.655], [-1.157, 3.601, -16.788], [-2.401, -0.038, -16.498], [-3.674, -1.929, -15.625], [-0.137, -0.197, -15.645], [-3.409, 1.99, -15.614], [-0.881, 1.996, -15.087], [-2.676, 4.148, -15.088], [-4.934, 0.254, -15.095], [-5.035, 0.007, -11.889], [-1.259, 2.185, -11.887], [-2.52, -0.003, -11.89], [-2.521, 4.361, -11.89], [-3.784, 2.189, -11.888], [-3.775, -2.186, -11.888], [0.002, -0.007, -11.889], [-2.519, 0.001, -10.527], [-3.777, -2.18, -10.525], [-3.783, 2.182, -10.525], [-0.004, -0.001, -10.526], [-5.035, -0.0, -10.524], [-1.26, 2.182, -10.522], [-2.52, 4.359, -10.525], [-2.518, -1.453, -10.025], [-3.776, 0.728, -10.024], [-5.035, -1.454, -10.021], [-5.041, 2.908, -10.023], [-1.26, 5.086, -10.025], [-2.522, 2.905, -10.023], [-1.26, 0.727, -10.022], [-5.039, 2.908, -8.477], [-2.52, 2.908, -8.478], [-2.519, -1.452, -8.479], [-5.035, -1.453, -8.476], [-3.778, 0.726, -8.478], [-1.26, 5.089, -8.48], [-1.264, 0.728, -8.477], [-2.521, 1.455, -7.962], [-3.779, 3.635, -7.967], [-5.04, -2.908, -7.964], [-5.036, 1.453, -7.966], [-1.26, 3.635, -7.967], [-3.776, -0.726, -7.962], [-1.259, -0.727, -7.965], [-5.039, -2.909, -6.422], [-3.78, 3.635, -6.425], [-2.518, 1.454, -6.42], [-3.777, -0.727, -6.42], [-1.259, 3.636, -6.425], [-5.035, 1.456, -6.424], [-1.262, -0.726, -6.423], [-1.259, 2.184, -5.908], [-3.78, -2.181, -5.909], [-0.001, -0.002, -5.91], [-3.776, 2.182, -5.909], [-2.519, 4.36, -5.91], [-5.036, 0.002, -5.91], [-2.518, 0.0, -5.906], [-1.257, 2.181, -4.367], [-3.776, 2.182, -4.367], [-3.78, -2.183, -4.368], [-6.296, 2.183, -4.369], [-5.036, 0.002, -4.367], [-2.517, 0.001, -4.364], [-2.52, 4.36, -4.367], [-5.034, -1.452, -3.854], [-1.26, 5.089, -3.855], [-3.776, 0.728, -3.854], [-5.036, 2.905, -3.853], [-1.258, 0.728, -3.853], [-2.516, 2.906, -3.854], [-2.521, -1.455, -3.855], [-5.036, -1.454, -2.313], [-1.259, 5.088, -2.313], [-3.777, 0.727, -2.313], [-5.036, 2.907, -2.313], [-1.259, 0.727, -2.313], [-2.518, 2.907, -2.313], [-2.518, -1.454, -2.313], [-3.777, -0.727, -1.799], [-5.036, 1.454, -1.799], [-2.518, 1.454, -1.799], [-3.777, 3.634, -1.799], [-5.036, -2.907, -1.799], [-1.259, 3.634, -1.799], [-1.259, -0.727, -1.799], [-3.777, -0.727, -0.257], [-5.036, 1.454, -0.257], [-2.518, 1.454, -0.257], [-3.777, 3.634, -0.257], [-5.036, -2.907, -0.257], [-1.259, 3.634, -0.257], [-1.259, -0.727, -0.257], [-2.518, 0.0, 0.257], [-3.777, 2.18, 0.257], [-1.259, 2.18, 0.257], [-2.518, 4.361, 0.257], [-3.777, -2.18, 0.257], [-5.036, 0.0, 0.257], [-1.259, 6.541, 0.257], [-2.518, 0.0, 1.799], [-3.777, 2.18, 1.799], [-1.259, 2.18, 1.799], [-2.518, 4.361, 1.799], [-3.777, -2.18, 1.799], [-5.036, 0.0, 1.799], [-1.259, 6.541, 1.799], [-1.259, 0.727, 2.313], [-2.518, 2.907, 2.313], [-5.036, -1.454, 2.313], [-1.259, 5.088, 2.313], [-2.518, -1.454, 2.313], [-3.777, 0.727, 2.313], [-5.036, 2.907, 2.313], [-1.259, 0.726, 3.855], [-2.518, 2.907, 3.854], [-5.036, -1.455, 3.854], [-1.259, 5.087, 3.855], [-2.517, -1.453, 3.854], [-3.778, 0.726, 3.855], [-5.035, 2.907, 3.854], [-5.035, -2.909, 4.367], [-1.258, -0.728, 4.366], [-3.776, 3.634, 4.366], [-1.258, 3.633, 4.367], [-2.518, 1.453, 4.367], [-5.036, 1.454, 4.367], [-3.777, -0.728, 4.366], [-5.035, -2.909, 5.908], [-2.517, 1.453, 5.909], [-1.258, 3.632, 5.908], [-1.257, -0.728, 5.908], [-3.777, 3.634, 5.907], [-5.035, 1.452, 5.909], [-3.778, -0.728, 5.907], [-1.258, 6.54, 6.422], [-1.258, 2.179, 6.422], [-5.035, -0.001, 6.422], [-3.776, 2.18, 6.421], [-3.776, -2.182, 6.422], [-2.517, 4.359, 6.42], [-2.517, -0.002, 6.418], [-5.034, -0.0, 7.963], [-3.776, -2.179, 7.962], [0.0, -0.0, 7.963], [-3.776, 2.18, 7.961], [-1.258, 2.18, 7.963], [-2.517, 4.36, 7.961], [-2.517, -0.0, 7.959], [-5.034, 2.908, 8.474], [-1.259, 0.726, 8.476], [-3.774, 0.727, 8.474], [-2.517, 2.906, 8.475], [-5.035, -1.454, 8.476], [-1.258, 5.086, 8.474], [-2.516, -1.454, 8.475], [-3.775, 0.727, 10.021], [-5.034, 2.908, 10.021], [-5.035, -1.453, 10.022], [-1.26, 0.726, 10.022], [-2.517, 2.908, 10.022], [-1.258, 5.088, 10.021], [-2.516, -1.455, 10.022], [-1.257, -0.727, 10.522], [-2.517, 1.454, 10.523], [-5.035, 1.454, 10.523], [-5.035, -2.908, 10.522], [-3.774, -0.727, 10.523], [-1.258, 3.635, 10.526], [-3.775, 3.633, 10.527], [-5.036, 1.457, 11.884], [-3.769, -0.726, 11.884], [-1.26, 3.638, 11.886], [-2.52, 1.451, 11.888], [-5.035, -2.909, 11.885], [-1.259, -0.729, 11.89], [-3.776, 3.634, 11.889], [-1.584, 0.283, 14.753], [-5.662, 2.149, 15.429], [-2.969, -1.471, 15.424], [-2.433, 2.342, 15.445], [-3.971, 0.638, 16.195], [-1.949, 4.565, 16.209], [-5.116, -2.201, 16.235], [-1.556, 0.265, 17.08], [-4.116, 3.189, 17.415], [-1.733, 3.024, 18.029], [-3.884, -1.209, 18.038], [-5.43, 1.214, 18.024], [-2.702, 5.159, 18.91], [-3.074, 0.988, 18.884], [-5.252, -3.135, 18.89], [-4.1, 3.186, 19.785], [-5.354, -0.443, 19.954], [-3.013, -0.621, 20.753], [-1.331, 6.028, 20.747], [-1.632, 1.975, 20.76], [-3.957, 1.51, 21.574], [-4.347, -2.631, 21.584], [-2.714, 4.132, 21.58], [-5.358, -0.444, 22.462], [-1.571, 0.282, 22.678], [-5.532, 2.298, 23.464], [-2.607, 2.383, 23.467], [-2.89, -1.659, 23.461]]}}, {"contact_face": "(111)", "contact_strains_percent": [0.6, 0.6], "area_angstrom2": 38.4, "formula": "C154F14Rh20Si19", "electron_barrier_eV": 1.21, "hole_barrier_eV": 4.09, "interface_energy_J_per_m2": -3.97, "k_mesh": [6, 6, 1], "largest_force_eV_per_angstrom": 0.187, "relaxation_settled": true, "thickest_mixed_layer_angstrom": 0.0, "contact_atoms": 39, "contact_atoms_over_3.6_angstrom_from_the_semiconductors": 39, "structure_from_the_learned_potential": {"lattice_angstrom": [[-1.259, 6.541, 0.0], [-5.035, -4.361, 0.0], [1.703, 0.562, 40.906]], "species": ["Rh", "Rh", "Rh", "Si", "Rh", "Si", "Si", "Si", "Rh", "Rh", "Rh", "F", "F", "F", "F", "F", "F", "F", "C", "C", "C", "C", "C", "C", "C", "C", "C", "C", "C", "C", "C", "C", "C", "C", "C", "C", "C", "C", "C", "C", "C", "C", "C", "C", "C", "C", "C", "C", "C", "C", "C", "C", "C", "C", "C", "C", "C", "C", "C", "C", "C", "C", "C", "C", "C", "C", "C", "C", "C", "C", "C", "C", "C", "C", "C", "C", "C", "C", "C", "C", "C", "C", "C", "C", "C", "C", "C", "C", "C", "C", "C", "C", "C", "C", "C", "C", "C", "C", "C", "C", "C", "C", "C", "C", "C", "C", "C", "C", "C", "C", "C", "C", "C", "C", "C", "C", "C", "C", "C", "C", "C", "C", "C", "C", "C", "C", "C", "C", "C", "C", "C", "C", "C", "C", "C", "C", "C", "C", "C", "C", "C", "C", "C", "C", "C", "C", "C", "C", "C", "C", "C", "C", "C", "C", "C", "C", "C", "C", "C", "C", "C", "C", "C", "C", "C", "C", "C", "C", "C", "C", "C", "C", "F", "F", "F", "F", "F", "F", "F", "Rh", "Si", "Si", "Si", "Rh", "Rh", "Rh", "Si", "Rh", "Si", "Si", "Si", "Rh", "Rh", "Rh", "Si", "Rh", "Si", "Si", "Si", "Rh", "Rh", "Rh", "Si", "Rh", "Si", "Si", "Si"], "cartesian_positions_angstrom": [[-1.391, 0.946, -17.059], [-2.446, -1.741, -17.058], [-0.853, 5.231, -17.058], [-4.922, -1.428, -16.111], [-3.658, 2.202, -15.826], [-2.656, 0.169, -15.05], [-2.41, 4.089, -15.047], [-4.656, -4.197, -15.048], [-1.118, 1.841, -14.446], [-3.367, -1.961, -14.447], [-5.249, 0.177, -14.444], [-3.781, -2.174, -11.896], [-5.039, 0.001, -11.902], [-1.261, 2.194, -11.897], [-2.504, 4.368, -11.888], [-3.779, 2.173, -11.888], [-2.52, 0.003, -11.887], [-6.291, 2.172, -11.889], [-2.516, 4.362, -10.512], [-2.517, 0.0, -10.51], [-3.772, -2.18, -10.505], [-3.778, 2.182, -10.512], [-1.261, 2.182, -10.506], [-5.035, 0.002, -10.51], [-5.036, -4.358, -10.511], [-5.034, -1.453, -10.021], [-3.777, 0.728, -10.017], [-1.258, 5.09, -10.018], [-2.514, -1.453, -10.015], [-1.26, 0.729, -10.014], [-2.52, 2.909, -10.017], [-5.036, 2.908, -10.014], [-2.518, 2.907, -8.472], [-5.035, 2.908, -8.47], [-3.777, 0.726, -8.473], [-2.517, -1.451, -8.471], [-5.035, -1.452, -8.473], [-1.258, 0.727, -8.469], [-1.257, 5.088, -8.473], [-1.26, 3.634, -7.96], [-3.776, -0.727, -7.957], [-2.518, 1.453, -7.958], [-3.776, 3.636, -7.96], [-5.035, -2.905, -7.959], [-5.034, 1.454, -7.958], [-1.256, -0.727, -7.957], [-1.26, 3.635, -6.419], [-3.777, -0.727, -6.416], [-5.036, -2.905, -6.417], [-5.035, 1.455, -6.416], [-2.518, 1.454, -6.417], [-3.777, 3.635, -6.419], [-1.259, -0.726, -6.416], [-2.517, 0.001, -5.904], [-1.259, 2.182, -5.904], [-3.776, -2.181, -5.903], [-2.518, 4.361, -5.906], [-5.035, -4.359, -5.904], [-5.037, 0.0, -5.906], [-3.775, 2.182, -5.907], [-2.518, 0.001, -4.363], [-1.258, 2.181, -4.364], [-3.776, -2.18, -4.364], [-5.037, 0.001, -4.366], [-2.518, 4.361, -4.366], [-0.002, 0.0, -4.362], [-3.778, 2.182, -4.368], [-5.035, -1.452, -3.853], [-1.259, 5.087, -3.852], [-3.779, 0.728, -3.853], [-5.036, 2.908, -3.852], [-1.26, 0.728, -3.85], [-2.519, 2.908, -3.852], [-2.517, -1.454, -3.852], [-5.036, -1.454, -2.313], [-1.259, 5.088, -2.313], [-3.777, 0.727, -2.313], [-5.036, 2.907, -2.313], [-1.259, 0.727, -2.313], [-2.518, 2.907, -2.313], [-2.518, -1.454, -2.313], [-3.777, -0.727, -1.799], [-5.036, 1.454, -1.799], [-2.518, 1.454, -1.799], [-3.777, 3.634, -1.799], [-5.036, -2.907, -1.799], [-1.259, 3.634, -1.799], [-1.259, -0.727, -1.799], [-3.777, -0.727, -0.257], [-5.036, 1.454, -0.257], [-2.518, 1.454, -0.257], [-3.777, 3.634, -0.257], [-5.036, -2.907, -0.257], [-1.259, 3.634, -0.257], [-1.259, -0.727, -0.257], [-2.518, 0.0, 0.257], [-3.777, 2.18, 0.257], [-1.259, 2.18, 0.257], [-2.518, 4.361, 0.257], [-3.777, -2.18, 0.257], [-5.036, 0.0, 0.257], [-1.259, 6.541, 0.257], [-2.518, 0.0, 1.799], [-3.777, 2.18, 1.799], [-1.259, 2.18, 1.799], [-2.518, 4.361, 1.799], [-3.777, -2.18, 1.799], [-5.036, 0.0, 1.799], [-1.259, 6.541, 1.799], [-1.259, 0.727, 2.313], [-2.518, 2.907, 2.313], [-5.036, -1.454, 2.313], [-1.259, 5.088, 2.313], [-2.518, -1.454, 2.313], [-3.777, 0.727, 2.313], [-5.036, 2.907, 2.313], [-1.259, 0.726, 3.852], [-2.518, 2.906, 3.852], [-5.036, -1.455, 3.852], [-1.258, 5.087, 3.852], [-2.517, -1.454, 3.852], [-3.775, 0.727, 3.853], [-5.036, 2.907, 3.851], [-2.516, 1.453, 4.365], [-1.258, -0.728, 4.365], [-5.035, 1.454, 4.363], [-3.777, 3.634, 4.364], [-5.035, -2.908, 4.364], [-1.259, 3.633, 4.364], [-3.777, -0.728, 4.363], [-2.518, 1.453, 5.905], [-1.26, 3.632, 5.904], [-5.038, -2.909, 5.904], [-3.777, 3.633, 5.904], [-1.26, -0.728, 5.905], [-5.035, 1.452, 5.904], [-3.775, -0.728, 5.903], [-2.518, -0.0, 6.417], [-1.26, 2.179, 6.418], [-3.777, 2.18, 6.416], [-2.518, 4.36, 6.416], [-5.034, -0.002, 6.414], [-6.295, 2.178, 6.416], [-3.777, -2.181, 6.415], [-5.036, 0.0, 7.956], [-2.52, 4.36, 7.957], [-2.519, -0.001, 7.957], [-3.779, 2.178, 7.957], [-6.296, 2.179, 7.957], [-3.777, -2.181, 7.956], [-1.26, 2.177, 7.958], [-1.261, 5.086, 8.471], [-5.037, -1.454, 8.466], [-2.519, -1.453, 8.471], [-3.778, 0.725, 8.471], [-2.519, 2.906, 8.468], [-5.037, 2.906, 8.469], [-1.26, 0.724, 8.472], [-5.036, 2.908, 10.012], [-2.519, -1.456, 10.014], [-1.262, 5.089, 10.015], [-2.517, 2.903, 10.01], [-3.781, 0.729, 10.016], [-1.26, 0.726, 10.015], [-5.037, -1.455, 10.01], [-3.777, -0.728, 10.498], [-3.775, 3.631, 10.506], [-2.519, 1.451, 10.512], [-1.263, -0.727, 10.515], [-1.26, 3.634, 10.509], [-5.04, 1.456, 10.517], [-5.035, -2.908, 10.511], [-5.032, 1.447, 11.887], [-3.774, 3.64, 11.882], [-2.526, 1.427, 11.887], [-1.277, -0.722, 11.89], [-5.04, -2.918, 11.882], [-1.264, 3.639, 11.884], [-3.762, -0.71, 11.89], [-3.225, -0.854, 14.308], [-3.631, 3.633, 15.012], [-1.865, 0.908, 15.005], [-5.427, -0.559, 15.016], [-4.772, -2.787, 15.751], [-4.119, 1.456, 15.758], [-2.036, 5.318, 15.756], [-3.217, -0.851, 16.649], [-1.958, 2.784, 17.042], [-5.691, 0.377, 17.632], [-0.92, 0.677, 17.631], [-4.303, 2.932, 17.635], [-2.938, 5.083, 18.463], [-4.51, -1.884, 18.46], [-3.461, 0.782, 18.463], [-1.959, 2.776, 19.399], [-5.732, 2.052, 19.682], [-3.162, -2.548, 20.373], [-4.708, -0.058, 20.374], [-1.777, 0.033, 20.377], [-0.415, 2.147, 21.162], [-3.274, 1.754, 21.166], [-2.184, 4.426, 21.164], [-5.736, 2.043, 22.102], [-3.214, -0.861, 22.367], [-1.914, 1.087, 23.105], [-3.44, 3.575, 23.103], [-5.553, -0.711, 23.106]]}, "structure_relaxed_in_r2scan": {"lattice_angstrom": [[-1.259, 6.541, 0.0], [-5.035, -4.361, 0.0], [1.722, 0.586, 41.755]], "species": ["Rh", "Rh", "Rh", "Si", "Rh", "Si", "Si", "Si", "Rh", "Rh", "Rh", "F", "F", "F", "F", "F", "F", "F", "C", "C", "C", "C", "C", "C", "C", "C", "C", "C", "C", "C", "C", "C", "C", "C", "C", "C", "C", "C", "C", "C", "C", "C", "C", "C", "C", "C", "C", "C", "C", "C", "C", "C", "C", "C", "C", "C", "C", "C", "C", "C", "C", "C", "C", "C", "C", "C", "C", "C", "C", "C", "C", "C", "C", "C", "C", "C", "C", "C", "C", "C", "C", "C", "C", "C", "C", "C", "C", "C", "C", "C", "C", "C", "C", "C", "C", "C", "C", "C", "C", "C", "C", "C", "C", "C", "C", "C", "C", "C", "C", "C", "C", "C", "C", "C", "C", "C", "C", "C", "C", "C", "C", "C", "C", "C", "C", "C", "C", "C", "C", "C", "C", "C", "C", "C", "C", "C", "C", "C", "C", "C", "C", "C", "C", "C", "C", "C", "C", "C", "C", "C", "C", "C", "C", "C", "C", "C", "C", "C", "C", "C", "C", "C", "C", "C", "C", "C", "C", "C", "C", "C", "C", "C", "F", "F", "F", "F", "F", "F", "F", "Rh", "Si", "Si", "Si", "Rh", "Rh", "Rh", "Si", "Rh", "Si", "Si", "Si", "Rh", "Rh", "Rh", "Si", "Rh", "Si", "Si", "Si", "Rh", "Rh", "Rh", "Si", "Rh", "Si", "Si", "Si"], "cartesian_positions_angstrom": [[-1.366, 0.921, -17.573], [-2.456, -1.721, -17.577], [-0.867, 5.191, -17.575], [-4.915, -1.439, -16.702], [-3.672, 2.203, -16.412], [-2.665, 0.172, -15.537], [-2.398, 4.092, -15.54], [-4.677, -4.18, -15.567], [-1.139, 1.911, -15.009], [-3.397, -1.985, -15.002], [-5.189, 0.167, -15.002], [-3.776, -2.18, -11.898], [-5.038, -0.008, -11.898], [-1.253, 2.184, -11.897], [-2.523, 4.358, -11.893], [-3.778, 2.192, -11.892], [-2.517, -0.01, -11.891], [-6.3, 2.185, -11.893], [-2.517, 4.36, -10.532], [-2.521, -0.0, -10.53], [-3.776, -2.181, -10.533], [-3.778, 2.182, -10.531], [-1.259, 2.18, -10.533], [-5.036, 0.004, -10.533], [-5.038, -4.361, -10.531], [-5.035, -1.452, -10.034], [-3.778, 0.728, -10.026], [-1.259, 5.088, -10.028], [-2.517, -1.455, -10.032], [-1.261, 0.727, -10.03], [-2.517, 2.906, -10.031], [-5.038, 2.907, -10.03], [-2.519, 2.908, -8.482], [-5.037, 2.908, -8.482], [-3.776, 0.727, -8.478], [-2.518, -1.455, -8.483], [-5.035, -1.454, -8.482], [-1.26, 0.727, -8.482], [-1.261, 5.088, -8.479], [-1.259, 3.633, -7.969], [-3.775, -0.728, -7.968], [-2.517, 1.455, -7.967], [-3.778, 3.634, -7.968], [-5.036, -2.907, -7.968], [-5.036, 1.454, -7.968], [-1.261, -0.726, -7.967], [-1.259, 3.634, -6.426], [-3.779, -0.725, -6.425], [-5.034, -2.909, -6.425], [-5.036, 1.453, -6.425], [-2.517, 1.454, -6.424], [-3.777, 3.634, -6.425], [-1.261, -0.727, -6.424], [-2.519, 0.0, -5.911], [-1.256, 2.18, -5.913], [-3.777, -2.179, -5.914], [-2.518, 4.36, -5.911], [-5.036, -4.363, -5.911], [-5.037, 0.0, -5.91], [-3.776, 2.18, -5.913], [-2.516, -0.0, -4.368], [-1.26, 2.181, -4.37], [-3.776, -2.18, -4.371], [-5.036, -0.0, -4.367], [-2.518, 4.361, -4.369], [-0.0, 0.001, -4.368], [-3.778, 2.179, -4.37], [-5.035, -1.455, -3.856], [-1.259, 5.088, -3.855], [-3.776, 0.726, -3.856], [-5.034, 2.908, -3.856], [-1.258, 0.728, -3.855], [-2.519, 2.907, -3.856], [-2.518, -1.454, -3.855], [-5.036, -1.454, -2.313], [-1.259, 5.088, -2.313], [-3.777, 0.727, -2.313], [-5.036, 2.907, -2.313], [-1.259, 0.727, -2.313], [-2.518, 2.907, -2.313], [-2.518, -1.454, -2.313], [-3.777, -0.727, -1.799], [-5.036, 1.454, -1.799], [-2.518, 1.454, -1.799], [-3.777, 3.634, -1.799], [-5.036, -2.907, -1.799], [-1.259, 3.634, -1.799], [-1.259, -0.727, -1.799], [-3.777, -0.727, -0.257], [-5.036, 1.454, -0.257], [-2.518, 1.454, -0.257], [-3.777, 3.634, -0.257], [-5.036, -2.907, -0.257], [-1.259, 3.634, -0.257], [-1.259, -0.727, -0.257], [-2.518, 0.0, 0.257], [-3.777, 2.18, 0.257], [-1.259, 2.18, 0.257], [-2.518, 4.361, 0.257], [-3.777, -2.18, 0.257], [-5.036, 0.0, 0.257], [-1.259, 6.541, 0.257], [-2.518, 0.0, 1.799], [-3.777, 2.18, 1.799], [-1.259, 2.18, 1.799], [-2.518, 4.361, 1.799], [-3.777, -2.18, 1.799], [-5.036, 0.0, 1.799], [-1.259, 6.541, 1.799], [-1.259, 0.727, 2.313], [-2.518, 2.907, 2.313], [-5.036, -1.454, 2.313], [-1.259, 5.088, 2.313], [-2.518, -1.454, 2.313], [-3.777, 0.727, 2.313], [-5.036, 2.907, 2.313], [-1.259, 0.725, 3.854], [-2.518, 2.909, 3.854], [-5.033, -1.453, 3.854], [-1.259, 5.086, 3.854], [-2.518, -1.454, 3.854], [-3.776, 0.728, 3.854], [-5.037, 2.908, 3.854], [-2.516, 1.455, 4.367], [-1.258, -0.729, 4.369], [-5.035, 1.454, 4.368], [-3.777, 3.634, 4.368], [-5.036, -2.907, 4.369], [-1.257, 3.633, 4.369], [-3.775, -0.726, 4.369], [-2.518, 1.454, 5.908], [-1.258, 3.633, 5.911], [-5.035, -2.908, 5.91], [-3.775, 3.636, 5.91], [-1.259, -0.726, 5.91], [-5.033, 1.453, 5.909], [-3.776, -0.728, 5.911], [-2.517, 0.001, 6.424], [-1.258, 2.179, 6.422], [-3.775, 2.182, 6.423], [-2.515, 4.362, 6.424], [-5.035, -0.001, 6.423], [-6.292, 2.179, 6.422], [-3.776, -2.182, 6.425], [-5.036, -0.001, 7.965], [-2.517, 4.361, 7.966], [-2.515, -0.0, 7.966], [-3.775, 2.179, 7.964], [-6.293, 2.18, 7.964], [-3.775, -2.181, 7.967], [-1.258, 2.182, 7.964], [-1.258, 5.088, 8.479], [-5.034, -1.454, 8.48], [-2.517, -1.453, 8.48], [-3.775, 0.725, 8.477], [-2.516, 2.907, 8.48], [-5.033, 2.906, 8.479], [-1.256, 0.728, 8.477], [-5.033, 2.907, 10.026], [-2.516, -1.453, 10.027], [-1.256, 5.088, 10.026], [-2.516, 2.908, 10.026], [-3.773, 0.725, 10.024], [-1.257, 0.726, 10.024], [-5.035, -1.455, 10.028], [-3.776, -0.729, 10.525], [-3.774, 3.635, 10.528], [-2.515, 1.454, 10.525], [-1.255, -0.727, 10.528], [-1.257, 3.635, 10.53], [-5.031, 1.453, 10.528], [-5.033, -2.909, 10.53], [-5.035, 1.454, 11.888], [-3.777, 3.639, 11.89], [-2.516, 1.46, 11.887], [-1.257, -0.734, 11.89], [-5.032, -2.903, 11.891], [-1.258, 3.635, 11.892], [-3.78, -0.736, 11.895], [-3.191, -0.862, 14.687], [-3.593, 3.621, 15.37], [-1.811, 0.899, 15.354], [-5.411, -0.553, 15.354], [-4.7, -2.743, 16.156], [-4.089, 1.407, 16.128], [-2.055, 5.323, 16.118], [-3.222, -0.842, 17.01], [-1.921, 2.772, 17.35], [-5.645, 0.389, 17.955], [-0.889, 0.634, 17.967], [-4.302, 2.934, 17.956], [-2.96, 4.985, 18.809], [-4.552, -1.812, 18.818], [-3.346, 0.802, 18.836], [-1.938, 2.777, 19.714], [-5.719, 2.047, 19.897], [-3.146, -2.553, 20.689], [-4.706, -0.065, 20.676], [-1.767, 0.043, 20.681], [-0.43, 2.062, 21.511], [-3.316, 1.826, 21.508], [-2.087, 4.452, 21.502], [-5.714, 2.047, 22.393], [-3.207, -0.86, 22.618], [-1.888, 1.08, 23.388], [-3.429, 3.58, 23.394], [-5.541, -0.695, 23.391]]}}, {"contact_face": "(111)", "contact_strains_percent": [0.6, 0.6], "area_angstrom2": 38.4, "formula": "C154F14Rh20Si19", "electron_barrier_eV": 1.23, "hole_barrier_eV": 4.07, "interface_energy_J_per_m2": -3.98, "k_mesh": [6, 6, 1], "largest_force_eV_per_angstrom": 0.132, "relaxation_settled": true, "thickest_mixed_layer_angstrom": 0.0, "contact_atoms": 39, "contact_atoms_over_3.6_angstrom_from_the_semiconductors": 39, "structure_from_the_learned_potential": {"lattice_angstrom": [[-1.259, -6.541, 0.0], [5.035, -4.361, 0.0], [-0.033, -1.471, 40.939]], "species": ["Rh", "Rh", "Rh", "Si", "Rh", "Si", "Si", "Si", "Rh", "Rh", "Rh", "F", "F", "F", "F", "F", "F", "F", "C", "C", "C", "C", "C", "C", "C", "C", "C", "C", "C", "C", "C", "C", "C", "C", "C", "C", "C", "C", "C", "C", "C", "C", "C", "C", "C", "C", "C", "C", "C", "C", "C", "C", "C", "C", "C", "C", "C", "C", "C", "C", "C", "C", "C", "C", "C", "C", "C", "C", "C", "C", "C", "C", "C", "C", "C", "C", "C", "C", "C", "C", "C", "C", "C", "C", "C", "C", "C", "C", "C", "C", "C", "C", "C", "C", "C", "C", "C", "C", "C", "C", "C", "C", "C", "C", "C", "C", "C", "C", "C", "C", "C", "C", "C", "C", "C", "C", "C", "C", "C", "C", "C", "C", "C", "C", "C", "C", "C", "C", "C", "C", "C", "C", "C", "C", "C", "C", "C", "C", "C", "C", "C", "C", "C", "C", "C", "C", "C", "C", "C", "C", "C", "C", "C", "C", "C", "C", "C", "C", "C", "C", "C", "C", "C", "C", "C", "C", "C", "C", "C", "C", "C", "C", "F", "F", "F", "F", "F", "F", "F", "Rh", "Si", "Si", "Si", "Rh", "Rh", "Rh", "Si", "Rh", "Si", "Si", "Si", "Rh", "Rh", "Rh", "Si", "Rh", "Si", "Si", "Si", "Rh", "Rh", "Rh", "Si", "Rh", "Si", "Si", "Si"], "cartesian_positions_angstrom": [[2.188, -7.036, -17.036], [4.176, -4.93, -17.035], [-0.032, -3.343, -17.036], [0.013, -5.828, -16.098], [2.532, -2.922, -15.793], [3.131, -8.177, -15.021], [2.718, -5.178, -15.02], [0.483, -1.964, -15.023], [1.27, -6.883, -14.426], [4.773, -4.217, -14.423], [0.294, -4.219, -14.422], [1.26, -6.529, -11.906], [3.781, -6.548, -11.899], [-1.248, -6.539, -11.901], [1.26, -2.171, -11.902], [0.002, -4.367, -11.903], [2.51, -4.356, -11.892], [2.522, -8.716, -11.897], [3.779, -6.541, -10.523], [1.262, -2.174, -10.522], [2.52, -4.358, -10.518], [2.52, -8.718, -10.518], [1.261, -6.541, -10.511], [0.004, -4.36, -10.512], [3.775, -10.895, -10.508], [1.262, -7.993, -10.023], [2.523, -5.814, -10.023], [0.003, -5.812, -10.024], [0.002, -1.453, -10.025], [3.781, -7.997, -10.022], [3.774, -3.631, -10.019], [1.26, -3.632, -10.022], [1.263, -7.994, -8.477], [2.517, -5.814, -8.475], [3.781, -3.633, -8.474], [0.0, -1.456, -8.478], [3.78, -7.997, -8.474], [0.0, -5.812, -8.475], [1.261, -3.635, -8.469], [2.522, -7.266, -7.964], [3.776, -9.448, -7.964], [2.523, -2.905, -7.963], [0.001, -2.907, -7.964], [3.779, -5.085, -7.961], [0.0, -7.267, -7.961], [1.261, -5.09, -7.965], [2.519, -2.905, -6.419], [2.52, -7.267, -6.42], [3.778, -9.449, -6.42], [0.003, -2.907, -6.421], [0.002, -7.268, -6.418], [3.778, -5.086, -6.417], [1.262, -5.086, -6.421], [1.259, -2.18, -5.907], [1.259, -6.542, -5.907], [3.781, -6.54, -5.906], [0.002, -4.36, -5.904], [-1.256, -6.543, -5.904], [2.52, -4.357, -5.906], [2.518, -8.721, -5.903], [1.261, -6.538, -4.371], [1.261, -2.179, -4.368], [2.518, -8.724, -4.365], [3.778, -6.543, -4.368], [0.002, -4.361, -4.367], [3.778, -10.901, -4.366], [2.518, -4.36, -4.366], [3.778, -3.635, -3.852], [1.261, -7.992, -3.854], [0.002, -5.815, -3.851], [3.776, -7.996, -3.853], [2.52, -5.815, -3.854], [1.26, -3.632, -3.854], [0.001, -1.454, -3.856], [3.777, -3.634, -2.313], [1.259, -7.995, -2.313], [0.0, -5.814, -2.313], [3.777, -7.995, -2.313], [2.518, -5.814, -2.313], [1.259, -3.634, -2.313], [0.0, -1.454, -2.313], [3.777, -9.448, -1.799], [2.518, -7.268, -1.799], [1.259, -5.088, -1.799], [0.0, -2.907, -1.799], [3.777, -5.088, -1.799], [2.518, -2.907, -1.799], [0.0, -7.268, -1.799], [3.777, -9.448, -0.257], [2.518, -7.268, -0.257], [1.259, -5.088, -0.257], [0.0, -2.907, -0.257], [3.777, -5.088, -0.257], [2.518, -2.907, -0.257], [0.0, -7.268, -0.257], [0.0, -4.361, 0.257], [3.777, -6.541, 0.257], [2.518, -4.361, 0.257], [1.259, -2.18, 0.257], [0.0, 0.0, 0.257], [2.518, -8.722, 0.257], [1.259, -6.541, 0.257], [0.0, -4.361, 1.799], [3.777, -6.541, 1.799], [2.518, -4.361, 1.799], [1.259, -2.18, 1.799], [0.0, 0.0, 1.799], [2.518, -8.722, 1.799], [1.259, -6.541, 1.799], [1.259, -3.634, 2.313], [0.0, -1.454, 2.313], [3.777, -3.634, 2.313], [1.259, -7.995, 2.313], [0.0, -5.814, 2.313], [3.777, -7.995, 2.313], [2.518, -5.814, 2.313], [1.259, -3.632, 3.857], [-0.003, -1.455, 3.857], [3.775, -3.636, 3.854], [1.259, -7.992, 3.853], [0.0, -5.814, 3.852], [3.776, -7.995, 3.852], [2.517, -5.814, 3.853], [3.777, -9.449, 4.365], [3.775, -5.088, 4.369], [-0.001, -7.267, 4.367], [2.519, -2.904, 4.369], [2.519, -7.268, 4.365], [1.258, -5.089, 4.366], [-0.002, -2.909, 4.366], [3.774, -5.086, 5.904], [1.259, -5.085, 5.905], [3.776, -9.446, 5.904], [2.519, -7.267, 5.903], [0.0, -2.907, 5.902], [2.516, -2.903, 5.906], [0.0, -7.264, 5.906], [2.518, -4.355, 6.42], [5.032, -4.359, 6.418], [2.514, -8.72, 6.419], [1.257, -2.179, 6.418], [3.778, -6.539, 6.419], [0.001, -4.358, 6.421], [1.26, -6.539, 6.422], [-0.002, 0.005, 7.959], [2.516, -4.358, 7.961], [1.259, -6.536, 7.963], [3.776, -6.54, 7.963], [2.513, -8.718, 7.959], [1.258, -2.178, 7.959], [-0.0, -4.358, 7.96], [0.0, -1.449, 8.476], [1.257, -3.634, 8.471], [3.773, -3.629, 8.471], [1.256, -7.99, 8.471], [0.0, -5.812, 8.471], [2.518, -5.812, 8.472], [3.776, -7.998, 8.467], [-0.003, -1.451, 10.02], [3.773, -3.63, 10.018], [1.257, -7.992, 10.02], [1.256, -3.633, 10.018], [-0.001, -5.812, 10.022], [2.522, -5.81, 10.018], [3.776, -7.99, 10.013], [-0.004, -7.269, 10.51], [3.779, -5.084, 10.515], [2.512, -2.905, 10.519], [1.261, -5.088, 10.518], [2.517, -7.265, 10.516], [3.773, -9.445, 10.518], [-0.0, -2.902, 10.517], [2.513, -7.268, 11.887], [3.783, -5.077, 11.884], [2.508, -2.898, 11.894], [1.254, -5.09, 11.894], [3.779, -9.451, 11.891], [0.007, -2.905, 11.89], [0.002, -7.264, 11.903], [-0.005, -7.294, 14.382], [1.909, -6.155, 15.07], [4.349, -4.018, 15.074], [1.283, -2.976, 15.079], [4.133, -6.332, 15.822], [2.134, -8.542, 15.827], [0.013, -4.812, 15.825], [-0.008, -7.287, 16.716], [2.512, -4.384, 17.095], [3.191, -9.597, 17.7], [2.693, -6.727, 17.697], [0.39, -3.368, 17.699], [1.182, -8.437, 18.528], [4.696, -5.567, 18.53], [0.39, -5.685, 18.53], [2.504, -4.387, 19.457], [3.767, -8.021, 19.715], [0.673, -2.344, 20.432], [-1.103, -6.001, 20.432], [1.656, -6.996, 20.434], [3.691, -5.559, 21.226], [0.895, -4.829, 21.228], [2.925, -2.772, 21.225], [3.758, -8.025, 22.154], [-0.014, -7.298, 22.403], [1.918, -5.972, 23.161], [1.421, -3.095, 23.16], [4.166, -4.107, 23.162]]}, "structure_relaxed_in_r2scan": {"lattice_angstrom": [[-1.259, -6.541, 0.0], [5.035, -4.361, 0.0], [-0.022, -1.462, 41.782]], "species": ["Rh", "Rh", "Rh", "Si", "Rh", "Si", "Si", "Si", "Rh", "Rh", "Rh", "F", "F", "F", "F", "F", "F", "F", "C", "C", "C", "C", "C", "C", "C", "C", "C", "C", "C", "C", "C", "C", "C", "C", "C", "C", "C", "C", "C", "C", "C", "C", "C", "C", "C", "C", "C", "C", "C", "C", "C", "C", "C", "C", "C", "C", "C", "C", "C", "C", "C", "C", "C", "C", "C", "C", "C", "C", "C", "C", "C", "C", "C", "C", "C", "C", "C", "C", "C", "C", "C", "C", "C", "C", "C", "C", "C", "C", "C", "C", "C", "C", "C", "C", "C", "C", "C", "C", "C", "C", "C", "C", "C", "C", "C", "C", "C", "C", "C", "C", "C", "C", "C", "C", "C", "C", "C", "C", "C", "C", "C", "C", "C", "C", "C", "C", "C", "C", "C", "C", "C", "C", "C", "C", "C", "C", "C", "C", "C", "C", "C", "C", "C", "C", "C", "C", "C", "C", "C", "C", "C", "C", "C", "C", "C", "C", "C", "C", "C", "C", "C", "C", "C", "C", "C", "C", "C", "C", "C", "C", "C", "C", "F", "F", "F", "F", "F", "F", "F", "Rh", "Si", "Si", "Si", "Rh", "Rh", "Rh", "Si", "Rh", "Si", "Si", "Si", "Rh", "Rh", "Rh", "Si", "Rh", "Si", "Si", "Si", "Rh", "Rh", "Rh", "Si", "Rh", "Si", "Si", "Si"], "cartesian_positions_angstrom": [[2.187, -7.003, -17.585], [4.204, -4.954, -17.588], [-0.065, -3.351, -17.582], [0.008, -5.834, -16.716], [2.542, -2.924, -16.43], [3.161, -8.19, -15.578], [2.712, -5.196, -15.555], [0.494, -1.951, -15.547], [1.217, -6.927, -15.017], [4.771, -4.162, -15.016], [0.373, -4.26, -15.022], [1.264, -6.539, -11.892], [3.777, -6.543, -11.892], [-1.254, -6.55, -11.892], [1.259, -2.177, -11.892], [0.0, -4.364, -11.893], [2.519, -4.358, -11.893], [2.514, -8.718, -11.893], [3.778, -6.542, -10.531], [1.26, -2.179, -10.53], [2.52, -4.36, -10.531], [2.519, -8.722, -10.53], [1.261, -6.54, -10.529], [0.002, -4.362, -10.53], [3.778, -10.902, -10.529], [1.26, -7.994, -10.028], [2.52, -5.814, -10.027], [0.001, -5.815, -10.025], [0.0, -1.454, -10.027], [3.779, -7.996, -10.028], [3.778, -3.634, -10.025], [1.26, -3.634, -10.028], [1.26, -7.994, -8.482], [2.518, -5.813, -8.48], [3.777, -3.633, -8.479], [0.001, -1.454, -8.48], [3.777, -7.994, -8.481], [0.002, -5.814, -8.479], [1.26, -3.634, -8.481], [2.518, -7.267, -7.965], [3.778, -9.448, -7.964], [2.518, -2.906, -7.965], [0.0, -2.908, -7.965], [3.777, -5.088, -7.964], [0.0, -7.268, -7.963], [1.259, -5.087, -7.963], [2.519, -2.907, -6.423], [2.518, -7.268, -6.423], [3.777, -9.448, -6.422], [-0.0, -2.906, -6.423], [-0.0, -7.267, -6.421], [3.777, -5.086, -6.422], [1.258, -5.087, -6.421], [1.259, -2.18, -5.911], [1.259, -6.541, -5.909], [3.776, -6.54, -5.91], [-0.001, -4.359, -5.909], [-1.259, -6.541, -5.908], [2.518, -4.361, -5.911], [2.518, -8.722, -5.911], [1.26, -6.541, -4.368], [1.26, -2.18, -4.37], [2.518, -8.721, -4.37], [3.776, -6.54, -4.368], [-0.0, -4.36, -4.368], [3.777, -10.902, -4.366], [2.518, -4.359, -4.369], [3.776, -3.633, -3.854], [1.258, -7.995, -3.853], [0.0, -5.814, -3.853], [3.775, -7.994, -3.853], [2.517, -5.813, -3.853], [1.258, -3.634, -3.854], [0.0, -1.455, -3.853], [3.777, -3.634, -2.313], [1.259, -7.995, -2.313], [0.0, -5.814, -2.313], [3.777, -7.995, -2.313], [2.518, -5.814, -2.313], [1.259, -3.634, -2.313], [0.0, -1.454, -2.313], [3.777, -9.448, -1.799], [2.518, -7.268, -1.799], [1.259, -5.088, -1.799], [0.0, -2.907, -1.799], [3.777, -5.088, -1.799], [2.518, -2.907, -1.799], [0.0, -7.268, -1.799], [3.777, -9.448, -0.257], [2.518, -7.268, -0.257], [1.259, -5.088, -0.257], [0.0, -2.907, -0.257], [3.777, -5.088, -0.257], [2.518, -2.907, -0.257], [0.0, -7.268, -0.257], [0.0, -4.361, 0.257], [3.777, -6.541, 0.257], [2.518, -4.361, 0.257], [1.259, -2.18, 0.257], [0.0, 0.0, 0.257], [2.518, -8.722, 0.257], [1.259, -6.541, 0.257], [0.0, -4.361, 1.799], [3.777, -6.541, 1.799], [2.518, -4.361, 1.799], [1.259, -2.18, 1.799], [0.0, 0.0, 1.799], [2.518, -8.722, 1.799], [1.259, -6.541, 1.799], [1.259, -3.634, 2.313], [0.0, -1.454, 2.313], [3.777, -3.634, 2.313], [1.259, -7.995, 2.313], [0.0, -5.814, 2.313], [3.777, -7.995, 2.313], [2.518, -5.814, 2.313], [1.258, -3.633, 3.854], [-0.0, -1.453, 3.854], [3.777, -3.633, 3.854], [1.259, -7.994, 3.854], [-0.0, -5.814, 3.854], [3.776, -7.994, 3.854], [2.518, -5.814, 3.854], [3.776, -9.448, 4.369], [3.776, -5.086, 4.369], [-0.0, -7.268, 4.369], [2.517, -2.907, 4.369], [2.517, -7.267, 4.369], [1.258, -5.087, 4.369], [-0.001, -2.906, 4.369], [3.776, -5.086, 5.911], [1.258, -5.087, 5.91], [3.776, -9.447, 5.911], [2.517, -7.267, 5.911], [-0.0, -2.906, 5.91], [2.517, -2.907, 5.91], [-0.001, -7.267, 5.91], [2.516, -4.361, 6.424], [5.035, -4.36, 6.424], [2.516, -8.721, 6.424], [1.258, -2.18, 6.424], [3.776, -6.54, 6.424], [-0.001, -4.36, 6.424], [1.258, -6.541, 6.424], [-0.0, -0.0, 7.965], [2.517, -4.361, 7.966], [1.258, -6.541, 7.965], [3.776, -6.541, 7.966], [2.517, -8.722, 7.966], [1.258, -2.18, 7.965], [-0.0, -4.36, 7.965], [-0.001, -1.454, 8.481], [1.258, -3.634, 8.481], [3.776, -3.635, 8.48], [1.258, -7.995, 8.48], [-0.001, -5.814, 8.48], [2.516, -5.815, 8.48], [3.776, -7.995, 8.48], [-0.001, -1.453, 10.027], [3.776, -3.635, 10.027], [1.257, -7.996, 10.028], [1.259, -3.634, 10.027], [-0.0, -5.815, 10.027], [2.516, -5.816, 10.027], [3.775, -7.995, 10.026], [-0.002, -7.269, 10.527], [3.774, -5.089, 10.53], [2.518, -2.908, 10.53], [1.258, -5.087, 10.531], [2.516, -7.269, 10.531], [3.775, -9.449, 10.53], [-0.001, -2.908, 10.528], [2.516, -7.27, 11.89], [3.774, -5.088, 11.891], [2.516, -2.908, 11.891], [1.258, -5.089, 11.891], [3.778, -9.447, 11.889], [-0.0, -2.908, 11.888], [0.0, -7.27, 11.894], [-0.019, -7.292, 14.708], [1.918, -6.164, 15.373], [4.331, -4.023, 15.387], [1.243, -2.988, 15.372], [4.174, -6.313, 16.14], [2.089, -8.521, 16.148], [0.002, -4.88, 16.176], [0.015, -7.29, 17.029], [2.49, -4.393, 17.361], [3.206, -9.59, 17.973], [2.679, -6.759, 17.971], [0.356, -3.347, 17.983], [1.123, -8.512, 18.854], [4.671, -5.478, 18.83], [0.476, -5.708, 18.837], [2.505, -4.387, 19.73], [3.765, -8.015, 19.896], [0.68, -2.345, 20.698], [-1.102, -5.992, 20.704], [1.663, -6.982, 20.692], [3.652, -5.619, 21.52], [0.873, -4.746, 21.53], [3.011, -2.788, 21.525], [3.762, -8.017, 22.406], [-0.005, -7.284, 22.623], [1.93, -5.969, 23.407], [1.418, -3.084, 23.405], [4.174, -4.094, 23.409]]}}], "notes_on_the_results": {"notes": ["the search could add or remove atoms at the chemical potentials given, as if from a reservoir, and the interface energy includes what that gained; had the two crystals been their only source, with pure elements left over, the same cells would give −3.80 J/m², or less if those elements reacted in turn"]}, "run_times": ["structure search with the learned potential PET-MAD, 3 runs (207 atoms): 1,396 to 1,628 s each on 16 vCPUs (AMD EPYC).", "r²SCAN relaxation in our DFT code, 3 runs (207 atoms): 278 to 466 s each on 16 vCPUs (AMD EPYC).", "r²SCAN single point in our DFT code, 3 runs (207 atoms): 1,162 to 1,624 s each on 16 vCPUs (AMD EPYC)."]}